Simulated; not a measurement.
{"formula": "BaSr7Co2Fe6O24", "space_group": "Amm2", "property": "electric field gradients and quadrupole couplings", "method": {"name": "r²SCAN+U (U = 2.3 eV on Co and 2.5 eV on Fe)", "program": "dft", "known_error": "In our tests on 74 crystals, none a known magnet or with a U, 83 quadrupole couplings lay typically 10% from the measured ones, but small ones can be far off, and in four salts with nearly degenerate d orbitals Fe's Mössbauer splittings were mostly 1.6 to 3 times too large."}, "notes": ["The gradients are for atoms at rest. Vzz is the tensor's principal value of largest size. A coupling is the size of eQVzz/h, for the isotope's tabulated quadrupole moment Q (Stone, IAEA, INDC(NDS)-0833, 2021). A site's number counts its element's sites in the structure's order.", "The gradients are those of the magnetic state, whose order, uneven filling of the orbitals or slight distortion can give a site a gradient or an asymmetry that the structure's symmetry forbids. Where it makes a site's atoms differ, the largest is given. An NQR line leaves out the hyperfine field of that order, which would split it.", "The remaining notes are on the crystal's structure and ground state.", "r²SCAN+U can choose the wrong magnetic order, or give one to a crystal that really has none."], "caution": "The crystal's structure or ground state is in some doubt; see the notes after the results.", "values": {"sites": {"Ba": {"Vzz_1e21_V_per_m2": 0.71, "asymmetry": 0.42, "isotope": "137Ba", "quadrupole_coupling_size_MHz": 4.08, "highest_NQR_line_MHz": 2.1}, "Sr1": {"Vzz_1e21_V_per_m2": -0.45, "asymmetry": 0.59, "isotope": "87Sr", "quadrupole_coupling_size_MHz": 3.29, "highest_NQR_line_MHz": 0.532}, "Sr2": {"Vzz_1e21_V_per_m2": 0.55, "asymmetry": 0.44, "isotope": "87Sr", "quadrupole_coupling_size_MHz": 4.08, "highest_NQR_line_MHz": 0.669}, "Sr3": {"Vzz_1e21_V_per_m2": -0.11, "asymmetry": 0.08, "isotope": "87Sr", "quadrupole_coupling_size_MHz": 0.823, "highest_NQR_line_MHz": 0.137}, "Sr4": {"Vzz_1e21_V_per_m2": 0.87, "asymmetry": 0.74, "isotope": "87Sr", "quadrupole_coupling_size_MHz": 6.41, "highest_NQR_line_MHz": 1.02}, "Sr5": {"Vzz_1e21_V_per_m2": 1.45, "asymmetry": 0.38, "isotope": "87Sr", "quadrupole_coupling_size_MHz": 10.7, "highest_NQR_line_MHz": 1.76}, "Co": {"Vzz_1e21_V_per_m2": 17.0, "asymmetry": 0.03, "Vzz_axis": "towards a neighbouring O", "isotope": "59Co", "quadrupole_coupling_size_MHz": 173, "highest_NQR_line_MHz": 37.0}, "Fe1": {"Vzz_1e21_V_per_m2": null}, "Fe2": {"Vzz_1e21_V_per_m2": -2.2, "asymmetry": 0.5}, "O1": {"Vzz_1e21_V_per_m2": 10.1, "asymmetry": 0.03, "isotope": "17O", "quadrupole_coupling_size_MHz": 6.24, "highest_NQR_line_MHz": 1.87}, "O2": {"Vzz_1e21_V_per_m2": 13.1, "asymmetry": 0.03, "isotope": "17O", "quadrupole_coupling_size_MHz": 8.09, "highest_NQR_line_MHz": 2.43}, "O3": {"Vzz_1e21_V_per_m2": 10.1, "asymmetry": 0.01, "isotope": "17O", "quadrupole_coupling_size_MHz": 6.26, "highest_NQR_line_MHz": 1.88}, "O4": {"Vzz_1e21_V_per_m2": 13.3, "asymmetry": 0.01, "isotope": "17O", "quadrupole_coupling_size_MHz": 8.26, "highest_NQR_line_MHz": 2.48}, "O5": {"Vzz_1e21_V_per_m2": 13.7, "asymmetry": 0.07, "isotope": "17O", "quadrupole_coupling_size_MHz": 8.47, "highest_NQR_line_MHz": 2.54}, "O6": {"Vzz_1e21_V_per_m2": 14.0, "asymmetry": 0.07, "isotope": "17O", "quadrupole_coupling_size_MHz": 8.64, "highest_NQR_line_MHz": 2.59}, "O7": {"Vzz_1e21_V_per_m2": 12.6, "asymmetry": 0.13, "isotope": "17O", "quadrupole_coupling_size_MHz": 7.81, "highest_NQR_line_MHz": 2.34}, "O8": {"Vzz_1e21_V_per_m2": 13.9, "asymmetry": 0.05, "isotope": "17O", "quadrupole_coupling_size_MHz": 8.61, "highest_NQR_line_MHz": 2.58}, "O9": {"Vzz_1e21_V_per_m2": 12.4, "asymmetry": 0.14, "isotope": "17O", "quadrupole_coupling_size_MHz": 7.65, "highest_NQR_line_MHz": 2.29}, "O10": {"Vzz_1e21_V_per_m2": 13.6, "asymmetry": 0.06, "isotope": "17O", "quadrupole_coupling_size_MHz": 8.41, "highest_NQR_line_MHz": 2.52}}}, "structure": {"cell": {"a": 7.663, "b": 10.96, "c": 10.945}, "sites": [["Ba", "2a", 0, 0, -0.0014], ["Sr", "2a", 0, 0, 0.4982], ["Sr", "2b", 0.5, 0, 0.4979], ["Sr", "2b", 0.5, 0, 0.9979], ["Sr", "4d", 0, 0.2502, 0.2482], ["Sr", "4e", 0.5, 0.2501, 0.248], ["Co", "4c", 0.2511, 0, 0.2492], ["Fe", "4c", 0.2511, 0, 0.747], ["Fe", "8f", 0.2512, 0.2487, 0.4981], ["O", "2a", 0, 0, 0.2518], ["O", "2a", 0, 0, 0.7449], ["O", "2b", 0.5, 0, 0.2482], ["O", "2b", 0.5, 0, 0.7464], ["O", "4d", 0, 0.2463, 0.4979], ["O", "4e", 0.5, 0.2482, 0.4979], ["O", "8f", 0.2508, 0.1277, 0.3766], ["O", "8f", 0.2505, 0.1237, 0.623], ["O", "8f", 0.2542, 0.131, 0.1217], ["O", "8f", 0.2545, 0.1263, 0.8707]], "relaxed_in": "r²SCAN+U (U = 2.3 eV on Co and 2.5 eV on Fe)", "starting_structure": "a calculated one from the Materials Project"}, "ground_state": {"method": "r²SCAN+U", "program": "dft", "energy_above_hull_meV_per_atom": 33, "magnetic_order": "ferromagnetic"}, "notes_on_the_results": {"notes": ["In 10²¹ V/m², Vzz comes out as +0.09 (asymmetry 0.04) at Fe1. That isn't given as a value, since it changes much with the k-points.", "Among the atoms of Co, Vzz lies along 2 different directions.", "By Löwdin's projections, Co's d orbitals hold 6.89 electrons, and dxy + dx²−y² − (dxz + dyz)/2 − dz² is +0.64, with z along the axis of Vzz. These counts move charge from anions to cations, so they compare only between sites with like neighbours, and to about 0.03 electron. A positive imbalance makes Vzz more positive, but uneven p orbitals, which aren't counted, often outweigh it.", "At Ba, Sr1, Sr2, Sr3, Sr4, Sr5, Fe2, O1, O2, O3, O4, O5, O6, O7, O8, O9 and O10, a coarser mesh of k-points may change the gradient by up to a quarter, or by 0.04 × 10²¹ V/m² where it is small.", "The remaining notes are on the crystal's structure and ground state.", "The electrons with a U may settle in several states, and this is the lowest that a search found in this cell.", "The crystal comes out as a metal with its U, which suits insulators: a U favours moments, and an order of charges or orbitals that would open a gap can be missed."]}, "run_times": {"this_property": ["r²SCAN+U single point with electric field gradients, 2 runs (40 atoms, spin-polarised): 3.4 min (108 k-points) and 4.7 min (240 k-points) on 16 vCPUs (AMD EPYC).", "r²SCAN+U single point (40 atoms, 256 k-points, spin-polarised): 7.2 min on 16 vCPUs (AMD EPYC).", "Together these used 4.1 vCPU-hours."]}}